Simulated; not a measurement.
{"formula": "B0.967Ir0.033As", "space_group": "F-43m", "property": "random alloy", "of": {"alloy": "B1-xIrxAs", "x": 0.033}, "method": {"name": "r²SCAN on a special quasirandom cell of 60 atoms, at 0 K and without the entropy of mixing; the gap is HSE06's without spin–orbit coupling, from that cell's highest filled level to its lowest empty one", "program": "The DFT code, and icet 4.0 for the arrangement", "known_error": "In our tests on nine compounds of Pd, Pt or Ir without moments, none an oxide, fluoride or chloride, HSE06 missed the measured gap by 0.3 eV on average, either way."}, "notes": ["The gap is that of one small arrangement, whose outermost levels may lie on a few atoms, so it can differ in a larger cell.", "In our tests two codes' mixing energies differed by up to 1.3 meV per atom, which here would be 0.08 eV in the interaction parameter.", "Spin–orbit coupling is left out, which may narrow the gap.", "The cell holds a single Ir atom, so it shows an isolated impurity and no clusters.", "The distances are means over each shared site's 4 nearest atoms."], "caution": "Some of these results are doubtful; see the notes after them.", "values": {"band_gap_eV": 0.84, "mixing_energy_meV_per_atom": 43.7, "interaction_parameter_eV_per_shared_site": 2.713, "formation_energy_eV_per_atom": -0.058, "density_g_per_cm3": 5.47, "volume_Å3_per_atom": 13.92, "volume_above_vegards_law_percent": 0.3, "mean_nearest_neighbour_distances_Å": {"B–As": 2.08, "Ir–As": 2.31}}, "structure": {"cell": {"a": 4.811}, "sites": [[{"B": 0.967, "Ir": 0.033}, "4a", 0, 0, 0], ["As", "4c", 0.25, 0.25, 0.25]], "relaxed_in": "r²SCAN", "starting_structure": "one between the relaxed BAs and IrAs, both begun in the structure of BAs, which is a measured one from the Crystallography Open Database"}, "ground_state": {"method": "r²SCAN", "program": "dft", "energy_above_hull_meV_per_atom": 94}, "notes_on_the_results": {"notes": ["By a learned potential, IrAs would distort in this structure and gain 109 meV per atom. Its energy and volume leave that out, while the alloy's cell was free to distort, so the mixing energy may be too low, and the departure from Vegard's law may be the distortion's.", "Among measured and predicted phases the hull is of B6As (R-3m), As and IrAs3 (Im-3), and lies 50 meV per atom below the end members in this structure, from which the mixing energy is taken.", "Neither end member was found to have moments, and the cell was calculated without spin. Another cell, which was started with parallel spins on Ir, gave a mixing energy of 45.8 meV per atom, at x = 0.0333.", "The structure is the supercell's average, in BAs's symmetry, and the atoms lie up to 0.35 Å from its sites. A learned potential took the relaxation's first steps, and DFT finished it.", "The formation energy is relative to α-rhombohedral B, fcc Ir and black As (not its usual form)."]}, "run_times": {"this_property": ["r²SCAN single point, 2 runs (2 atoms): 2 s (7×7×7 k-mesh, spin-polarised) and 3 s (11×11×11 k-mesh) on 4 vCPUs (AMD EPYC).", "r²SCAN relaxation (2 atoms, 7×7×7 k-mesh, 4 steps): 3 s on 4 vCPUs (Intel Xeon 6975P-C).", "r²SCAN single point with band energies, 2 runs (2 atoms, 7×7×7 k-mesh): 2 s (bands at 8 k-points) and 5 s (bands at 73 k-points) on 4 vCPUs (AMD EPYC).", "The learned potential PET-MAD, first guess at the structure, which DFT may not use (2 atoms): 11 s on 4 vCPUs (AMD EPYC).", "r²SCAN single point, 5 runs (2 atoms): from 4 s (11×11×11 k-mesh, light settings) to 7 s (11×11×11 k-mesh, spin-polarised, light settings) on 4 vCPUs (AMD EPYC), summing to 27 s.", "r²SCAN single point, 2 runs (60 atoms, 210 k-points): 3.9 min and 8.0 min (spin-polarised) on 16 vCPUs (AMD EPYC).", "r²SCAN relaxation, 4 runs (2 atoms): from 5 s (1,024 k-points, 2 steps) to 13 s (17×17×17 k-mesh, 4 steps) on 4 vCPUs (AMD EPYC), summing to 31 s.", "r²SCAN relaxation, 2 runs (60 atoms, 60 k-points, 5 steps): 3.2 min and 5.1 min (spin-polarised) on 16 vCPUs (AMD EPYC).", "r²SCAN single point with band energies (2 atoms, 10×10×10 k-mesh, bands at 177 k-points): 6 s on 4 vCPUs (AMD EPYC).", "r²SCAN single point with band energies, 3 runs (60 atoms, 36 k-points): from 59 s (bands at 17 k-points) to 2.9 min (bands at 131 k-points) on 16 vCPUs (AMD EPYC), summing to 6.7 min.", "The learned potential PET-OMat, relaxations of the shaken end members, with the choice of their supercell (60 atoms): 69 s on 4 vCPUs (AMD EPYC).", "icet and the learned potential PET-OMat, search for a special quasirandom structure, and its relaxation to start DFT from (60 atoms): 20 s on 4 vCPUs (AMD EPYC).", "r²SCAN relaxation, unconverged, 4 runs (60 atoms, 60 k-points): from 4.8 min (7 steps) to 13 min (spin-polarised, 7 steps) on 16 vCPUs (AMD EPYC), summing to 32 min.", "HSE06 single point with band energies (60 atoms, 12 k-points, bands at 6 k-points): 2.1 min on 32 vCPUs (AMD EPYC).", "Together these used 17 vCPU-hours.", "Its runs, timed or not, include those on its pure end members."]}}